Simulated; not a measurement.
{"formula": "C12H15N5O8", "space_group": "P-1", "property": "refractive index and optical absorption", "method": {"name": "r²SCAN+rVV10 by independent particles, moved to HSE06's gap, without excitons, local fields, phonons or spin–orbit coupling", "program": "dft", "known_error": "In our tests on three crystals of molecules or rare-gas atoms the refractive index was 6 to 9% too high, partly because their relaxed cells are denser than the measured ones."}, "notes": ["Local fields, which are strong in a molecule or a molecular ion, would lower the index most along its bonds, and can halve the birefringence, though they hardly changed a carbonate's.", "The onsets rest on HSE06's gap, which is too narrow in such crystals, and leave out excitons, which lower a real edge and so take back much of that error, or reverse it. In our two tests, that gap lay 0.3 and 0.4 eV above the measured edge of absorption.", "Coordinates of k are in the reciprocal axes of the conventional cell.", "The remaining notes are on the crystal's structure and ground state.", "In a crystal of molecules, the gap in r²SCAN+rVV10 was typically 35 to 45% narrower than by G₀W₀ in our tests."], "structure": {"cell": {"a": 7.891, "b": 8.873, "c": 11.54, "alpha": 112.08, "beta": 98.83, "gamma": 104.2}, "sites": [["C", "2i", 0.0214, 0.3908, 0.1412], ["C", "2i", 0.0555, 0.608, 0.7537], ["C", "2i", 0.1044, 0.126, 0.4076], ["C", "2i", 0.1686, 0.9123, 0.9851], ["C", "2i", 0.1803, 0.7543, 0.7689], ["C", "2i", 0.2617, 0.3434, 0.8485], ["C", "2i", 0.2639, 0.9105, 0.3518], ["C", "2i", 0.2713, 0.766, 0.6661], ["C", "2i", 0.3575, 0.3311, 0.7513], ["C", "2i", 0.4235, 0.5194, 0.3417], ["C", "2i", 0.4273, 0.6546, 0.9577], ["C", "2i", 0.4749, 0.476, 0.7583], ["H", "2i", -0.0243, 0.034, 0.339], ["H", "2i", 0.0177, 0.2297, 0.9567], ["H", "2i", 0.0128, 0.4921, 0.6641], ["H", "2i", 0.1192, 0.2566, 0.4197], ["H", "2i", 0.1166, 0.1212, 0.5013], ["H", "2i", 0.1317, 0.8122, 0.2988], ["H", "2i", 0.2408, 0.5187, 0.0208], ["H", "2i", 0.2399, 0.0742, 0.2648], ["H", "2i", 0.3037, 0.9248, 0.4511], ["H", "2i", 0.3335, 1.01, 0.8903], ["H", "2i", 0.3391, 0.2059, 0.6763], ["H", "2i", 0.3246, 0.6352, 0.5076], ["H", "2i", 0.3644, 0.8766, 0.3019], ["H", "2i", 0.3742, 0.1737, 0.4148], ["H", "2i", 0.3966, 0.2608, 0.1368], ["O", "2i", 0.1346, 0.5169, 0.1432], ["O", "2i", 0.1473, 0.2198, 0.8489], ["O", "2i", 0.2192, 0.0448, 0.0878], ["O", "2i", 0.2418, 0.6173, 0.5701], ["O", "2i", 0.3327, 0.376, 0.3278], ["O", "2i", 0.3637, 0.9061, 0.6779], ["O", "2i", 0.4408, 0.6648, 0.4317], ["O", "2i", 0.4604, 0.7952, 0.0493], ["N", "2i", 0.0429, 0.764, 0.9688], ["N", "2i", 0.2327, 0.9032, 0.8801], ["N", "2i", 0.2539, 0.0774, 0.3562], ["N", "2i", 0.3051, 0.5069, 0.9473], ["N", "2i", 0.492, 0.3673, 0.1418]], "relaxed_in": "r²SCAN+rVV10", "starting_structure": "a measured one from the Crystallography Open Database"}, "values": {"refractive_index_at_long_wavelengths": 1.72, "electronic_permittivity": 2.97, "refractive_index_at_589_nm": 1.77, "refractive_index_at_589_nm_by_polarisation": {"at 40° from a": 1.49, "at 36° from c": 1.78, "at 40° from b": 2.0}, "birefringence_at_long_wavelengths": 0.45, "birefringence_at_589_nm": 0.515, "abbe_number": 22, "onset_of_direct_absorption_at_1_per_μm_eV": 3.98, "onset_above_band_gap_eV": 0.07, "onset_of_direct_absorption_at_10_per_μm_eV": 4.01, "direct_absorption_at_589_nm_per_μm": 0, "efficiency_of_an_ideal_solar_cell_0.5_μm_thick_by_direct_absorption_percent": 0.0}, "ground_state": {"method": "r²SCAN+rVV10", "program": "dft", "energy_above_hull_meV_per_atom": 129, "magnetic_order": "none"}, "notes_on_the_results": {"notes": ["Every transition is moved up by 0.86 eV, which makes the least direct gap 3.98 eV, as in HSE06. The band gap in HSE06 is 3.91 eV, and without phonons nothing is absorbed between the two.", "The transition across r²SCAN+rVV10's least direct gap, at a point near k = (0.29, −0.66, 0.2), is weak: its Kane energy 2|p|²/m is 0.43 eV, as a mean over polarisations. The first transition at that point whose mean Kane energy is 1 eV or more lies 2.35 eV higher. But absorption is strong just above that gap, so the transition across the least direct gap doesn't describe the edge.", "Some polarisation reaches 1 per μm at 3.98 eV, and at 4.33 eV all of them do, a spread of 0.35 eV. The first polarisation lies at 49° from b and the last nearly perpendicular to the ab plane, 85° apart.", "Up to 11 eV, the mean ε₂, smoothed by 0.1 eV, has peaks of 2.5 at 4.4 eV, 2.2 at 6.4 eV, 3.5 at 7.2 eV and 1.2 at 9.0 eV."]}, "run_times": {"this_property": ["HSE06 single point with band energies (80 atoms, 12 k-points, bands at 7 k-points): 59 s on 32 vCPUs (Intel Xeon).", "r²SCAN+rVV10 single point with independent-particle optics (80 atoms, 30 k-points, 315 bands, k·p interpolation between the k-points): 2.0 min on 16 vCPUs (Intel Xeon).", "r²SCAN+rVV10 single point with independent-particle optics (80 atoms, 30 k-points, 1 k-point for the optics, 108 empty bands): 74 s on 16 vCPUs (Intel Xeon).", "Together these used 83 vCPU-minutes."]}}